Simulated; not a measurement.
{"title": "A matched pair for the selective deposition of Mo: MoCl₅, with AcOH as the inhibitor, on Pt(111) and on SiO₂", "precursor": "MoCl₅ [molybdenum pentachloride]", "inhibitor": "AcOH [acetic acid]", "co-reactant": "H₂ [hydrogen]", "series": ["Selective deposition: MoCl₅ [molybdenum pentachloride], after AcOH [acetic acid], on two surfaces. The first is each member in turn, and the second is amorphous SiO₂ with 4.1 OH per nm²", "Selective deposition: MoCl₅ [molybdenum pentachloride], after each inhibitor, on two surfaces. The first is bare Pt(111), and the second is amorphous SiO₂ with 4.1 OH per nm²"], "method": "Plane-wave PAW DFT, on periodic slabs. Learned potentials quenched any glass and proposed the poses and paths, and r²SCAN+rVV10 refined the lowest, so it gives the structures, bond lengths and charges. The other functionals' energies are single points on those structures, with hybrids only where the slab has a gap. A lower pose or path may exist, and only a few sorts of first reaction were searched. On a layer those were up to three sorts at what is left of the surface, and one attack on the inhibitor.", "known_errors": "Such calculations failed our test of whether they predict a measured selectivity. A kinetic rule, which we fixed beforehand, turned their energies into a call of growth on one surface, on the other, or with no selectivity. It was right for 22 of 50 published cases (44%), where always saying “no selectivity” is right for 25. Of the 25 selective cases it got 6 and had 3 backwards, and it called 9 of the other 25 selective. Where all the functionals agreed it was right for 19 of 38. On 24 further cases it got 11, as does that same guess. This tests the slabs, the energies and that rule together, and says nothing of any one energy's accuracy. The simpler comparisons of rates that are given here weren't tested themselves, and neither they nor the methods' agreement should be read as a forecast of whether or where a film grows. Each surface is one small, ideal patch, which is taken to stay as it is. A rate is that of the most reactive site that was found, however scarce, so a face with few such sites can seem as reactive as one with many. Steps, grain boundaries, dirt, later reactions, the precursor's decomposition in the gas and the growth of nuclei are left out, so a ratio of first steps' rates isn't a film's selectivity. This method's transition states missed our check against measurements: r²SCAN+rVV10 put 18 of 19, mostly of small molecules on silicon and metals, lower against the gas than experiments do, and was off by 0.38 eV on average (76% of their mean size, or 3.7 decades in a rate at 250 °C), and rev-vdW-DF2 by 0.30 eV (59%). A second check judged r²SCAN+rVV10's mean errors by pass marks that we fixed beforehand. Its measurements are mostly of small molecules, and its desorptions mostly of weakly bound ones, near 200 K. The 55 free-energy barriers to desorption from metals were 22% off, mostly too high, which passes, but is no better than guessing one value for all (rev-vdW-DF2 was 30% off, mostly too low, and misses). Without Au and Ag r²SCAN+rVV10's error is 32%, which would miss. The 31 on bare oxides and graphite were 18% off, which passes (rev-vdW-DF2 was 29% off, and misses). The 20 prefactors of desorption were 1.5 decades off, mostly too high, which only just passes, but is no better than guessing one value for all. The 16 free-energy barriers to a first reaction on metals were 26% off, mostly too low, which misses (rev-vdW-DF2 was 26% off, mostly too low, and misses). The 14 free-energy barriers to a layer's decomposition on metals were 51% off, mostly too high, which misses, and is no better than guessing one value for all (rev-vdW-DF2 was 50% off, and misses). The worst was four times too high, in a perfect layer that left its fragments no free site, and 3 more layers gave no value. The 10 chances that a precursor reacts at a collision were 4.2 decades off, too high in 8, which misses, and is no better than guessing one value for all (rev-vdW-DF2 was 4.0 decades off, too high in 8, and misses). About half of those references are our estimates from the dose that saturates a face, whereas the calculation is for its best site. The 12 chances that H₂ or CH₄ reacts at a collision with a metal were 1.6 decades off, too high in 12, which passes (rev-vdW-DF2 was 1.0 decades off, too high in 10, and passes). The 43 full layers' densities were 27% off, which misses. On metals the outcome was right for 42 of 43 molecules that react on heating, and 18 of 27 that leave whole, which misses. Another 5 of its slowest cases hadn't ended. No rate was checked for a precursor of Mo, Ru or Hf, on a native oxide, or for any precursor on a layer. The SiO₂ slab isn't in its lowest form. The values here count from the slab as it was prepared, unless they say otherwise.", "definitions": "Energies are electronic ones, in eV, with no zero-point term. A binding energy, a top and a reaction energy count from the surface and the molecule apart, and are negative where they lie lower. A reaction's top is its highest saddle, or what stands in for one, and its products may lie higher still. Its barrier is that top above the whole molecule's bound state, as it's given. No barrier was searched between that state and the gas or a path's start, so the desorption barrier is taken as the binding's size. A reaction's values are those of the site where its path was followed, and its product may lie lower at another. A table of the fastest reaction's rates takes each method's own fastest at each temperature. But on a layer each reaction's way in from the gas was followed too, and gives the top where it's the harder step. A layer's loss counts from the intact layer, with any co-reactant apart. It's that of one of the better-held molecules, so a weaker one may go sooner, and the last ones later. A method that has no value for it is given r²SCAN+rVV10's in the fates. Those and the uptakes are a freshly dosed layer's, before any co-reactant. A star marks what is bound to the surface, and ·H a molecule or ligand that has taken up a hydrogen.", "rates": {"about": "Rates are by transition-state theory, from each named method's energies on r²SCAN+rVV10's structures, with a value for each temperature. The spread is the range of the methods' logarithms. rev-vdW-DF2 and optB88-vdW are close kin, so their agreement shows little. Gases are ideal, with their translation, rigid rotation, symmetry number and spin. Calculated vibrations are r²SCAN+rVV10's harmonic ones, of the whole molecule and of the surface's light atoms that it engages. A small imaginary one counts as real, and any under 50 cm⁻¹ is raised to that. Vibrations from the clean face are r²SCAN+rVV10's harmonic ones for the same sort of state without the inhibitor, so they leave out any entropy that crowding takes. Estimated vibrations come from a rule of ours, which turns a gas's rigid motions into soft vibrations and is fitted to calculated ones, so their prefactors are only typical ones. On 919 calculated states, most of them outside that fit, it misses the free energy's thermal part by 12% on average (about 13-fold in a rate at 280 °C), and by far more with bulky ligands, so it's shifted to match a like calculated state where there is one. Every site is taken to cover 0.2 nm², to match the calculated one, to ignore its neighbours and to trap each molecule that strikes it while it's empty. Desorption follows from that by detailed balance. “At once” marks a constant over kT/h, about 10¹³ s⁻¹, where this theory fails and no spread is given. A reaction's rate is how fast an unreacted site is converted for good, if that were its only reaction. A product can fall back until its by-product leaves, or until a further step uses it up, which is assumed to take a second. Only the time that a site spends unreacted is counted, so a rate can exceed that step's. A layer's group that leaves as a molecule counts as lost only once it's in the gas. An H atom that splits off an arriving molecule on a metal is assumed not to return. The rate includes the wait for a molecule, so it can't exceed the collisions, and methods that all reach that limit may still differ on the barrier. Tunnelling, other conformers and a weakly bound molecule's free gliding are left out, so the spread isn't the whole error. These are single steps on an ideal face, and not rates of growth.", "celsius": [250, 400, 550], "pressures_Pa": {"precursor": 10, "inhibitor": 100, "co-reactant": 100}}, "surfaces": {"Pt(111)": {"is": "bare Pt(111)", "work_function_eV": {"r²SCAN+rVV10": 5.82}}, "SiO₂": {"is": "amorphous SiO₂ with 4.1 OH per nm²", "note": "This is one patch of 1.5 nm² of one glass, whose sites differ from each other and from other patches'. It has strained small rings, and hollows about 5 Å deep.", "slab's_band_edges_from_the_vacuum_eV": {"r²SCAN+rVV10": {"highest_filled": -8.15, "lowest_empty": -1.93}, "HSE06-D3(BJ)": {"highest_filled": -9.09, "lowest_empty": -1.75}}}}, "precursor_on_the_clean_surfaces": {"Pt(111)": {"cell": "1.07 nm², 64 atoms before the gas, 3×3 k-points and 570 eV", "doubts": ["Some of these results are doubtful; see the notes after them."], "whole_molecule": {"held_by": "2 bonds between its Mo and the face's Pt and 4 bonds between its Cl and the face's Pt", "shortest_distances_Å": {"its Mo to the face's Pt": 2.5, "its Cl to the face's Pt": 2.38}, "its_most_stretched_bond": "Mo–Cl, by 17%", "bader_charge_of_the_bound_molecule_e": -0.37, "binding_energy_eV": {"r²SCAN+rVV10": -3.28, "rev-vdW-DF2": -2.52, "optB88-vdW": -2.5, "spread": "0.78 eV (24%)"}, "vibrations": "calculated", "desorption": {"log10_prefactor_per_second_at_400_C": 17.8, "log10_rate_constant_per_second": {"r²SCAN+rVV10": [-5.7, -1.4], "rev-vdW-DF2": [-5.1, 0.0, 3.2], "optB88-vdW": [-4.9, 0.2, 3.4]}}}, "fastest_reaction_by_r²SCAN+rVV10_at_400_C": {"equation": "MoCl₅ → MoCl₄* + Cl*", "doubts": ["Some of these results are doubtful; see the notes after them."], "sort": "scission of its Mo–Cl bond", "lengths_at_its_top_Å": {"Mo–Cl, parting": 3.59}, "bader_charge_of_the_gas's_atoms_at_its_end_e": -0.41, "reaction_energy_eV": {"r²SCAN+rVV10": -3.42, "rev-vdW-DF2": -2.58, "optB88-vdW": -2.5, "spread": "0.92 eV (27%)"}, "vibrations": "calculated", "log10_prefactor_per_second_at_400_C": 12.9, "notes_on_the_results": {"doubts": ["By r²SCAN+rVV10 at 400 °C its product mostly falls back, so its rate rests on the assumed further step, and would be higher if that is quicker, as when its parts move apart on the metal or one of them desorbs."]}}, "notes_on_the_results": {"doubts": ["In r²SCAN+rVV10 the sizes of the face's moments grow by 4 μB in all under the bound molecule, and the binding includes that change.", "The program warned of the electronic state or energy of the bound molecule (unconfirmed state)."]}}, "SiO₂": {"cell": "1.45 nm², 101 atoms before the gas, 1×1 k-points and 540 eV", "whole_molecule": {"held_by": "1 bond between its Mo and the face's O and 1 hydrogen bond between its Cl and the face's H", "shortest_distances_Å": {"its Mo to the face's O": 2.28, "its Cl to the face's H": 2.11}, "bader_charge_of_the_bound_molecule_e": -0.04, "binding_energy_eV": {"r²SCAN+rVV10": -1.08, "rev-vdW-DF2": -0.9, "optB88-vdW": -1.18, "HSE06-D3(BJ)": -1.15, "spread": "0.28 eV (26%)"}, "vibrations": "calculated", "desorption": {"log10_prefactor_per_second_at_400_C": 17.6, "log10_rate_constant_per_second": {"r²SCAN+rVV10": [8.3, 11.7], "rev-vdW-DF2": [10.0, 11.7, 12.8], "optB88-vdW": [7.4, 9.7, 11.1], "HSE06-D3(BJ)": [7.6, 9.9, 11.3]}}}, "fastest_reaction_by_r²SCAN+rVV10_at_400_C": {"equation": "O–H* + MoCl₅ → O–MoCl₄* + HCl", "doubts": ["Some of these results are doubtful; see the notes after them."], "sort": "exchange of its Cl with the face's O–H", "lengths_at_its_top_Å": {"O–H, parting": 1.83, "H–Cl, forming": 1.31, "Mo–O, forming": 1.96}, "reaction_energy_with_the_by_product_in_the_gas_eV": {"r²SCAN+rVV10": -0.2, "rev-vdW-DF2": -0.15, "optB88-vdW": -0.4, "HSE06-D3(BJ)": -0.35, "spread": "0.25 eV (125%)"}, "the_same_with_the_product_settled_to_a_lower_form_which_the_rates_do_not_use_eV": {"r²SCAN+rVV10": -0.67, "rev-vdW-DF2": -0.5, "optB88-vdW": -0.65, "HSE06-D3(BJ)": -0.72, "spread": "0.22 eV (33%)"}, "desorption_barrier_of_the_by_product_eV": {"r²SCAN+rVV10": 0.34, "rev-vdW-DF2": 0.31, "optB88-vdW": 0.4, "HSE06-D3(BJ)": 0.37, "spread": "0.09 eV (26%)"}, "vibrations": "calculated", "log10_prefactor_per_second_at_400_C": 13.3, "notes_on_the_results": {"doubts": ["Another proposed path, which might be lower, came to nothing in DFT."]}}, "other_reactions": [{"equation": "MoCl₅ → MoCl₄* + Cl*", "no_result": "DFT followed it, but its top, its product or its rate was unsound, so its values are left out. As calculated it wasn't clearly faster than those that are given, though it might be."}]}}, "inhibitor_on_the_clean_surfaces": {"Pt(111)": {"cell": "1.07 nm², 64 atoms before the gas, 3×3 k-points and 570 eV", "doubts": ["Some of these results are doubtful; see the notes after them."], "whole_molecule": {"held_by": "1 bond between its O and the face's Pt", "shortest_distances_Å": {"its O to the face's Pt": 2.16}, "its_most_stretched_bond": "O–H, by 3%", "bader_charge_of_the_bound_molecule_e": 0.08, "binding_energy_eV": {"r²SCAN+rVV10": -0.87, "rev-vdW-DF2": -0.65, "optB88-vdW": -0.69, "spread": "0.22 eV (25%)"}, "vibrations": "calculated", "desorption": {"log10_prefactor_per_second_at_400_C": 16.2, "log10_rate_constant_per_second": {"r²SCAN+rVV10": [8.8, 10.5, 11.5], "rev-vdW-DF2": [10.9, 12.1, 12.8], "optB88-vdW": [10.5, 11.8, 12.6], "spread": [2.1, 1.6, 1.3]}}}, "fastest_reaction_by_r²SCAN+rVV10_at_400_C": {"equation": "AcOH → OAc* + H*, by O–H scission", "doubts": ["Some of these results are doubtful; see the notes after them."], "sort": "scission of its O–H bond", "lengths_at_its_top_Å": {"O–H, parting": 1.56}, "bader_charge_of_the_gas's_atoms_at_its_end_e": -0.41, "reaction_energy_eV": {"r²SCAN+rVV10": -0.97, "rev-vdW-DF2": -0.61, "optB88-vdW": -0.66, "spread": "0.36 eV (37%)"}, "vibrations": "calculated", "notes_on_the_results": {"doubts": ["By r²SCAN+rVV10 at 400 °C its H could return within a second, so its rate holds only if that H is carried off."]}}, "other_reactions": [{"equation": "AcOH → C₂H₃O₂* + H*, by C–H scission", "doubts": ["Some of these results are doubtful; see the notes after them."], "r²SCAN+rVV10": {"reaction_energy_eV": -0.94}, "notes_on_the_results": {"doubts": ["Its reaction energy is that of a lower form of the product, to which no way was calculated."]}}], "notes_on_the_results": {"doubts": ["The program warned of the electronic state or energy of the bound molecule (unconfirmed nonmagnetic state)."]}}, "SiO₂": {"cell": "1.45 nm², 101 atoms before the gas, 1×1 k-points and 540 eV", "whole_molecule": {"held_by": "2 hydrogen bonds between its O and the face's H and 1 hydrogen bond between its H and the face's O", "shortest_distances_Å": {"its O to the face's H": 1.74, "its H to the face's O": 1.82}, "bader_charge_of_the_bound_molecule_e": 0.03, "binding_energy_eV": {"r²SCAN+rVV10": -1.1, "rev-vdW-DF2": -1.05, "optB88-vdW": -1.18, "HSE06-D3(BJ)": -1.12, "ωB97M-V": -1.06, "spread": "0.13 eV (12%)"}, "vibrations": "calculated", "desorption": {"log10_prefactor_per_second_at_400_C": 17.6, "log10_rate_constant_per_second": {"r²SCAN+rVV10": [8.2, 10.3, 11.6], "rev-vdW-DF2": [8.7, 10.7, 11.9], "optB88-vdW": [7.4, 9.7, 11.1], "HSE06-D3(BJ)": [8.0, 10.2, 11.5], "ωB97M-V": [8.6, 10.6, 11.8], "spread": [1.3, 1.0, 0.8]}}}, "fastest_reaction_by_r²SCAN+rVV10_at_400_C": {"equation": "OH* + AcOH → OAc* + H₂O", "sort": "condensation of its O–H with the face's O–H group", "lengths_at_its_top_Å": {"O–H, parting": 1.17, "Si–O, parting": 1.78, "H–O, forming": 1.22, "Si–O, forming": 1.84}, "reaction_energy_with_the_by_product_in_the_gas_eV": {"r²SCAN+rVV10": 0.02, "rev-vdW-DF2": 0.08, "optB88-vdW": -0.01, "HSE06-D3(BJ)": 0.03, "ωB97M-V": -0.02, "spread": "0.10 eV"}, "the_same_with_the_product_settled_to_a_lower_form_which_the_rates_do_not_use_eV": {"r²SCAN+rVV10": -0.14, "rev-vdW-DF2": -0.14, "optB88-vdW": -0.2, "HSE06-D3(BJ)": -0.17, "ωB97M-V": -0.16, "spread": "0.06 eV (43%)"}, "desorption_barrier_of_the_by_product_eV": {"r²SCAN+rVV10": 0.55, "rev-vdW-DF2": 0.53, "optB88-vdW": 0.59, "HSE06-D3(BJ)": 0.54, "ωB97M-V": 0.48, "spread": "0.11 eV (20%)"}, "vibrations": "calculated", "log10_prefactor_per_second_at_400_C": 12.3}, "other_reactions": [{"equation": "AcOH → OAc* + H*, by O–H scission, opening one of the face's Si–O bonds", "doubts": ["Its top is the highest structure on the lowest way through all that DFT's search calculated, and may be no true saddle.", "Some of these results are doubtful; see the notes after them."], "r²SCAN+rVV10": {"reaction_energy_eV": -0.92}, "notes_on_the_results": {"doubts": ["At 400 °C its product mostly falls back.", "Its top has no imaginary vibration among the atoms that were moved, so it's very flat, or needs more of the face to move."]}}]}}, "inhibitor_layers": {"Pt(111)": {"form": "a layer of C₂H₃O₂ from AcOH, held by O–Pt bonds (AcOH → C₂H₃O₂* + ½ H₂)", "molecules_in_the_cell": 12, "molecules_per_nm2": 7.2, "height_Å": 4.6, "bonds_to_the_face": {"O–Pt": {"for_each_molecule": 2.0, "mean_Å": 2.1}}, "share_of_the_face_hidden_from_above": 0.98, "widest_opening_from_above_Å": 0.6, "widest_opening_with_one_missing_Å": 2.5, "energy_of_adding_the_first_eV": {"r²SCAN+rVV10": -0.52, "rev-vdW-DF2": -0.28, "optB88-vdW": -0.34, "spread": "0.24 eV (46%)"}, "loss_by_heat": {"equation": "C₂H₃O₂* → CH₃* + CO₂", "doubts": ["An acid's layer on a metal may also decompose by C–H scission, which wasn't searched, and so may go far sooner than this.", "Some of these results are doubtful; see the notes after them."], "reaction_energy_with_the_by_product_in_the_gas_eV": {"r²SCAN+rVV10": 0.66, "rev-vdW-DF2": 0.43, "optB88-vdW": 0.49, "spread": "0.23 eV (35%)"}, "vibrations": "calculated", "log10_rate_per_molecule_per_second": {"r²SCAN+rVV10": [-10.2, -4.9, -1.6], "rev-vdW-DF2": [-9.4, -4.3, -1.1], "optB88-vdW": [-10.0, -4.8, -1.4], "spread": [0.8, 0.6, 0.5]}, "notes_on_the_results": {"doubts": ["A stretch of its way has no located saddle, and a higher one may lie there."]}}}, "SiO₂": {"form": "a layer of C₂H₃O₂ from AcOH, held by O–Si bonds, in place of some of the face's OH (AcOH + OH* → C₂H₃O₂* + H₂O)", "molecules_in_the_cell": 5, "molecules_per_nm2": 3.4, "height_Å": 2.2, "bonds_to_the_face": {"O–Si": {"for_each_molecule": 1.0, "mean_Å": 1.65}}, "hydrogen_bonds": {"the face's O–H to its O": {"for_each_molecule": 0.2, "mean_Å": 1.73}}, "share_of_the_face_hidden_from_above": 0.6, "widest_opening_from_above_Å": 4.5, "widest_opening_with_one_missing_Å": 7.0, "face's_protons_left_in_the_cell": {"O–H": 1}, "energy_of_adding_the_first_eV": {"r²SCAN+rVV10": -0.14, "rev-vdW-DF2": -0.14, "optB88-vdW": -0.2, "HSE06-D3(BJ)": -0.17, "ωB97M-V": -0.16, "spread": "0.06 eV (43%)"}, "loss_by_heat": {"equation": "C₂H₃O₂* + H* → AcOH", "doubts": ["Some of these results are doubtful; see the notes after them."], "reaction_energy_with_the_by_product_in_the_gas_eV": {"r²SCAN+rVV10": 1.58, "rev-vdW-DF2": 1.35, "optB88-vdW": 1.54, "HSE06-D3(BJ)": 1.57, "ωB97M-V": 1.6, "spread": "0.25 eV (16%)"}, "vibrations": "calculated", "log10_rate_per_molecule_per_second": {"r²SCAN+rVV10": [3.3, 5.9, 7.3], "rev-vdW-DF2": [4.8, 6.9, 8.1], "optB88-vdW": [3.9, 6.5, 7.9], "HSE06-D3(BJ)": [2.8, 5.3, 6.8], "ωB97M-V": [3.3, 5.8, 7.3], "spread": [2.0, 1.6, 1.3]}, "notes_on_the_results": {"doubts": ["The step C₂H₃O₂* + H* → AcOH uses up a cell's 1 remaining acidic H, so by itself it can take at most 1 of its 5 molecules, and only thins the layer.", "The layer is crowded, in that its weakest molecule gains 0.3 eV less than a lone one in r²SCAN+rVV10. Any one molecule's loss can relieve that, so a fast loss may only thin the layer."]}}, "loss_by_H₂": {"equation": "C₂H₃O₂* + H₂ → AcOH + H*", "doubts": ["Some of these results are doubtful; see the notes after them."], "reaction_energy_with_the_by_product_in_the_gas_eV": {"r²SCAN+rVV10": 1.15, "rev-vdW-DF2": 1.04, "optB88-vdW": 1.22, "HSE06-D3(BJ)": 1.04, "ωB97M-V": 1.14, "spread": "0.18 eV (16%)"}, "vibrations": "calculated", "log10_rate_per_molecule_per_second": {"r²SCAN+rVV10": [-12.8, -9.3, -7.0], "rev-vdW-DF2": [-12.8, -9.2, -7.0], "optB88-vdW": [-13.4, -9.7, -7.4], "HSE06-D3(BJ)": [-13.0, -9.4, -7.1], "ωB97M-V": [-14.5, -10.6, -8.1], "spread": [1.7, 1.4, 1.1]}, "notes_on_the_results": {"doubts": ["The layer is crowded, in that its weakest molecule gains 0.3 eV less than a lone one in r²SCAN+rVV10. Any one molecule's loss can relieve that, so a fast loss may only thin the layer."]}}}}, "precursor_on_a_full_layer": {"Pt(111)": {"note": "These take the layer as given, though r²SCAN+rVV10 doesn't show it to stay at 400 or 550 °C.", "cell": "1.67 nm², with 184 atoms in the slab and its layer, 2×2 k-points and a cutoff of 570 eV", "doubts": ["Some of these results are doubtful; see the notes after them."], "whole_molecule": {"held_by": "the charge that it has traded with the surface, with no bond or hydrogen bond, going by distances", "shortest_distances_Å": {"its Cl to an inhibitor's H": 2.67}, "height_of_its_Mo_above_the_undisturbed_layer's_highest_heavy_atom_Å": 3.5, "bader_charge_of_the_bound_molecule_e": -0.72, "binding_energy_eV": {"r²SCAN+rVV10": -1.54, "rev-vdW-DF2": -1.17, "optB88-vdW": -1.36, "spread": "0.37 eV (24%)"}, "vibrations": "estimated", "desorption": {"log10_prefactor_per_second_at_400_C": 16.8, "log10_rate_constant_per_second": {"r²SCAN+rVV10": [3.4, 6.4, 8.3], "rev-vdW-DF2": [6.9, 9.2, 10.6], "optB88-vdW": [5.2, 7.8, 9.4], "spread": [3.5, 2.8, 2.3]}}}, "fastest_reaction_by_r²SCAN+rVV10_at_400_C": {"equation": "[C₂H₃O₂]* + MoCl₅ → Cl* + [C₂H₃O₂]MoCl₄*, where the inhibitor's group is in square brackets", "doubts": ["Some of these results are doubtful; see the notes after them."], "sort": "an attack at the O that anchors the inhibitor, with a ligand going to the face's Pt", "lengths_at_its_top_Å": {"Mo–Cl, parting": 2.39, "Mo–O, forming": 2.87}, "vibrations": "estimated", "log10_prefactor_per_second_at_400_C": 11.9, "notes_on_the_results": {"doubts": ["Its saddle wasn't followed down to the reactants and the products.", "Its product has a MoC₄H₆O₄Cl₄ with no bond to the face or the layer. Whether that would stay wasn't calculated."]}}, "other_reactions": [{"equation": "MoCl₅ → MoCl₄* + Cl*", "doubts": ["Some of these results are doubtful; see the notes after them."], "notes_on_the_results": {"doubts": ["At 400 °C its product mostly falls back.", "Its saddle wasn't followed down to the reactants and the products.", "The search moved inhibitors by up to 3.4 Å across the face, and the energies include that. No barrier to those moves was calculated, so the layer may block more than this shows.", "The search drew one of the face's own Pt atoms 2.4 Å up, and the energies include that. No barrier to that was calculated.", "The search drew one of the face's own Pt atoms 2.3 Å up in the products, and the energies include that. No barrier to that was calculated.", "Other bonds changed too, or an inhibitor was pushed up, and the energies include that."]}}], "notes_on_the_results": {"doubts": ["The bound precursor is partly or wholly an ion, with no bond to the face or the layer. Such ions repel, so this binding holds only for about one to a cell, and doesn't show that they would fill the sites. No hybrid checked that transfer of charge, which semilocal functionals tend to overstate."]}}, "SiO₂": {"note": "These take the layer as given, though r²SCAN+rVV10 doesn't show it to stay at 250 or 400 or 550 °C.", "cell": "1.45 nm², with 126 atoms in the slab and its layer, 1×1 k-points and a cutoff of 540 eV", "not_searched": ["The clean face's reaction MoCl₅ → MoCl₄* + Cl* wasn't searched here."], "whole_molecule": {"held_by": "bonding of its Mo to an inhibitor's O", "shortest_distances_Å": {"its Mo to an inhibitor's O": 2.13}, "height_of_its_Mo_above_the_undisturbed_layer's_highest_heavy_atom_Å": 0.5, "bader_charge_of_the_bound_molecule_e": -0.12, "binding_energy_eV": {"r²SCAN+rVV10": -1.18, "rev-vdW-DF2": -0.99, "optB88-vdW": -1.22, "HSE06-D3(BJ)": -1.16, "spread": "0.23 eV (19%)"}, "vibrations": "estimated", "desorption": {"log10_prefactor_per_second_at_400_C": 17.6, "log10_rate_constant_per_second": {"r²SCAN+rVV10": [6.7, 9.2, 10.7], "rev-vdW-DF2": [8.5, 10.6, 11.8], "optB88-vdW": [6.4, 8.9, 10.5], "HSE06-D3(BJ)": [6.9, 9.3, 10.8], "spread": [2.1, 1.7, 1.3]}}}, "other_reactions": [{"equation": "O–H* + MoCl₅ → O–MoCl₄* + HCl", "r²SCAN+rVV10": {"reaction_energy_with_the_by_product_in_the_gas_eV": 0.45}}]}}, "precursor_on_a_layer_with_one_molecule_missing": {"Pt(111)": {"note": "These take the layer as given, though r²SCAN+rVV10 doesn't show it to stay at 400 or 550 °C.", "cell": "1.67 nm², with 177 atoms in the slab and its layer, 2×2 k-points and a cutoff of 570 eV", "doubts": ["Some of these results are doubtful; see the notes after them."], "whole_molecule": {"held_by": "the charge that it has traded with the surface, with no bond or hydrogen bond, going by distances", "shortest_distances_Å": {"its Cl to an inhibitor's H": 2.61}, "height_of_its_Mo_above_the_undisturbed_layer's_highest_heavy_atom_Å": 3.0, "bader_charge_of_the_bound_molecule_e": -0.74, "binding_energy_eV": {"r²SCAN+rVV10": -1.64, "rev-vdW-DF2": -1.26, "optB88-vdW": -1.46, "spread": "0.38 eV (23%)"}, "vibrations": "estimated", "desorption": {"log10_prefactor_per_second_at_400_C": 16.8, "log10_rate_constant_per_second": {"r²SCAN+rVV10": [2.4, 5.7, 7.7], "rev-vdW-DF2": [6.1, 8.5, 10.0], "optB88-vdW": [4.1, 7.0, 8.8], "spread": [3.7, 2.8, 2.3]}}}, "fastest_reaction_by_r²SCAN+rVV10_at_400_C": {"equation": "[C₂H₃O₂]* + MoCl₅ → Cl* + [C₂H₃O₂]MoCl₄*, where the inhibitor's group is in square brackets", "doubts": ["Some of these results are doubtful; see the notes after them."], "sort": "an attack at the O that anchors the inhibitor, with a ligand going to the face's Pt", "lengths_at_its_top_Å": {"Mo–Cl, parting": 2.42, "Mo–O, forming": 1.93}, "reaction_energy_eV": {"r²SCAN+rVV10": -1.69, "rev-vdW-DF2": -1.47, "optB88-vdW": -1.63, "spread": "0.22 eV (13%)"}, "vibrations": "estimated", "log10_prefactor_per_second_at_400_C": 11.9, "notes_on_the_results": {"doubts": ["By r²SCAN+rVV10 at 400 °C its product mostly falls back, so its rate rests on the assumed further step, and would be higher if that is quicker.", "Its product has a MoC₂H₃O₂Cl₄ with no bond to the face or the layer. Whether that would stay wasn't calculated."]}}, "other_reactions": [{"equation": "MoCl₅ → MoCl₄* + Cl*", "doubts": ["Some of these results are doubtful; see the notes after them."], "r²SCAN+rVV10": {"reaction_energy_eV": -0.25}, "notes_on_the_results": {"doubts": ["At 400 °C its product mostly falls back.", "The search moved inhibitors by up to 2.3 Å across the face, and the energies include that. No barrier to those moves was calculated, so the layer may block more than this shows."]}}], "notes_on_the_results": {"doubts": ["The bound precursor is partly or wholly an ion, with no bond to the face or the layer. Such ions repel, so this binding holds only for about one to a cell, and doesn't show that they would fill the sites. No hybrid checked that transfer of charge, which semilocal functionals tend to overstate."]}}, "SiO₂": {"note": "These take the layer as given, though r²SCAN+rVV10 doesn't show it to stay at 250 or 400 or 550 °C.", "cell": "1.45 nm², with 121 atoms in the slab and its layer, 1×1 k-points and a cutoff of 540 eV", "not_searched": ["The clean face's reaction MoCl₅ → MoCl₄* + Cl* wasn't searched here."], "whole_molecule": {"held_by": "bonding of its Mo to an inhibitor's O", "shortest_distances_Å": {"its Mo to an inhibitor's O": 2.14}, "height_of_its_Mo_above_the_undisturbed_layer's_highest_heavy_atom_Å": 0.5, "bader_charge_of_the_bound_molecule_e": -0.11, "binding_energy_eV": {"r²SCAN+rVV10": -1.14, "rev-vdW-DF2": -0.94, "optB88-vdW": -1.15, "HSE06-D3(BJ)": -1.1, "spread": "0.21 eV (18%)"}, "vibrations": "estimated", "desorption": {"log10_prefactor_per_second_at_400_C": 17.7, "log10_rate_constant_per_second": {"r²SCAN+rVV10": [6.8, 9.3, 10.8], "rev-vdW-DF2": [8.7, 10.8, 12.0], "optB88-vdW": [6.8, 9.2, 10.8], "HSE06-D3(BJ)": [7.2, 9.6, 11.1], "spread": [1.9, 1.6, 1.2]}}}, "fastest_reaction_by_r²SCAN+rVV10_at_400_C": {"equation": "O–H* + MoCl₅ → O–MoCl₄* + HCl", "sort": "exchange of its Cl with the face's O–H", "lengths_at_its_top_Å": {"O–H, parting": 1.38, "H–Cl, forming": 1.45, "Mo–O, forming": 2.04}, "reaction_energy_with_the_by_product_in_the_gas_eV": {"r²SCAN+rVV10": -0.22, "rev-vdW-DF2": -0.12, "optB88-vdW": -0.33, "HSE06-D3(BJ)": -0.41, "spread": "0.29 eV (132%)"}, "desorption_barrier_of_the_by_product_eV": {"r²SCAN+rVV10": 0.2, "rev-vdW-DF2": 0.21, "optB88-vdW": 0.27, "HSE06-D3(BJ)": 0.22, "spread": "0.07 eV (35%)"}, "vibrations": "calculated and from the clean face and estimated"}, "other_reactions": [{"equation": "[C₂H₃O₂]* + MoCl₅ → Cl* + [C₂H₃O₂]MoCl₄, where the inhibitor's group is in square brackets", "doubts": ["Some of these results are doubtful; see the notes after them."], "r²SCAN+rVV10": {"reaction_energy_with_the_by_product_in_the_gas_eV": -0.09}, "notes_on_the_results": {"doubts": ["Its saddle wasn't followed down to the reactants and the products.", "Its saddle is so flat that the precursor's and the reacting atoms' vibrations show no unstable mode, so it may be only a shoulder."]}}]}}, "comparison": {"about": "These are calculated steps on ideal slabs, and no forecast of whether or where a film grows, even where the methods agree. A rule that we built on such steps called 22 of 50 published cases of selective deposition rightly (44%), where always saying “no selectivity” gets 25. What follows comes from the same states as the rates above. The precursor's uptake is how often an empty site gains it for at least a second. Where the bound molecule stays that long, every collision is assumed to count, less any that a calculated saddle before that state turns back. Otherwise it's the collisions times the chance of its likeliest reaction that leaves its central atom there. It has a range where a product can fall back or carry that atom off, or where the whole molecule, if it ignored its neighbours, would fill most sites but leaves within a second, as the further step that uses that state up takes a second or no time. Where r²SCAN+rVV10 has a by-product leave within that second, its calculated exit is the further step, and gives no range. By our own criterion the inhibitor stays where a lone molecule takes the layer's form within 100 s at 100 Pa, and then can't return to the gas within a second. A form that loses an H to a metal, or an acidic one to a bare metallic nitride's N or a metal's adsorbed O (whose hop to the metal is assumed), stays instead unless it's over 0.2 eV uphill in free energy, with that H adsorbed or gone as H₂ at 0.1 Pa, and always where we lack the H's energy. The layer is then taken to be complete, unless heat removes one of its molecules, or takes one over the top of a scission on a metal (other than a β hydrogen's), within a second, which may only thin it, and the precursor then has no rate. Nor has it where a form that wouldn't last crosses such a top, or loses one of two fragments other than H, sooner than it returns to the gas. Otherwise, where no form stays the surface is taken to be clean, though a few molecules may still break there, and where only another form does, whose layer wasn't calculated, the precursor has no rate. A layer is full by our own cut-off on what a further molecule gains, and a missing molecule's site is as it was before the inhibitor came. Further bonds, cross-links and reactions of a molecule's leftover ligands are left out, and only a few sorts of loss were searched. A form that has given off a by-product is assumed not to return, though on a hydroxylated oxide it might, by taking a neighbouring OH's proton.", "the_inhibitor's_fate": {"Pt(111)": {"note": "These leave out a possible way of decomposing, which wasn't searched.", "r²SCAN+rVV10": ["stays only if its by-product can't return", "doesn't stay", "doesn't stay"], "rev-vdW-DF2": ["doesn't stay", "doesn't stay", "doesn't stay"], "optB88-vdW": ["doesn't stay", "doesn't stay", "doesn't stay"]}, "SiO₂": {"r²SCAN+rVV10": ["is thinned by heat", "is thinned by heat", "is thinned by heat"], "rev-vdW-DF2": ["is thinned by heat", "is thinned by heat", "is thinned by heat"], "optB88-vdW": ["is thinned by heat", "is thinned by heat", "is thinned by heat"], "HSE06-D3(BJ)": ["is thinned by heat", "is thinned by heat", "is thinned by heat"], "ωB97M-V": ["is thinned by heat", "is thinned by heat", "is thinned by heat"]}}, "log10_of_the_precursor's_uptake_on_Pt(111)_over_that_on_SiO₂": {"without the inhibitor": {"r²SCAN+rVV10": [1.0, 1.8, 2.2], "rev-vdW-DF2": [2.0, 2.5, "0.3 to 2.8"], "optB88-vdW": [0.0, 0.2, "-2.0 to 1.0"], "spread": [2.0, 2.3, 4.2]}}, "at_400_C": {"the inhibitor": "By r²SCAN+rVV10, on Pt(111) the inhibitor doesn't stay, and on SiO₂ it is thinned by heat. On SiO₂ heat removes a better-held molecule of the layer in about 10^-6 s (C₂H₃O₂* + H* → AcOH, +1.6 eV), but that uses up the acidic H, and so only thins it. What that leaves can differ from the calculated gap.", "without the inhibitor": "By r²SCAN+rVV10, on Pt(111) the precursor binds by 3.3 eV and stays, and is assumed to be taken up at every collision, which is an upper limit, as any barrier on its way in is left out. On SiO₂ the precursor is taken up by reacting (O–H* + MoCl₅ → O–MoCl₄* + HCl), at about 10^2 s⁻¹. On SiO₂ that reaction may have an easier way than the one that is given, so the rate may be too low. Its calculated uptake is at least tenfold faster on Pt(111) by r²SCAN+rVV10 and rev-vdW-DF2, but within tenfold on the two by optB88-vdW. It's over 1 s⁻¹ on both by all 3 methods."}}}